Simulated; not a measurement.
{"formula": "Sr2Pt3Sn", "space_group": "R-3m", "property": "electric field gradients and quadrupole couplings", "method": {"name": "r²SCAN", "program": "dft", "known_error": "These runs use's own PAW data, which differ from the ground state's."}, "notes": ["The gradients are for atoms at rest. Vzz is the tensor's principal value of largest size. A coupling is the size of eQVzz/h, for the isotope's tabulated quadrupole moment Q (Stone, IAEA, INDC(NDS)-0833, 2021).", "Spin–orbit coupling is left out, which can move the gradients at and beside Pt and Sn. In our tests it moved some heavy elements' by next to nothing, and Bi's in Bi₂Se₃ by over half.", "We haven't compared a gradient at Pt with measurement, so the known error doesn't cover it."], "caution": "Some of these results are doubtful; see the notes after them.", "values": {"sites": {"Sr": {"Vzz_1e21_V_per_m2": 0.82, "asymmetry": 0.0, "isotope": "87Sr", "quadrupole_coupling_size_MHz": 6.04, "highest_NQR_line_MHz": 1.01}, "Pt": {"Vzz_1e21_V_per_m2": -15.5, "asymmetry": 0.21, "Vzz_axis": "at right angles to c"}, "Sn": {"Vzz_1e21_V_per_m2": 2.89, "asymmetry": 0.0}}}, "structure": {"cell": {"a": 5.804, "c": 13.217}, "sites": [["Sr", "6c", 0, 0, 0.3769], ["Pt", "9d", 0.5, 0, 0.5], ["Sn", "3a", 0, 0, 0]], "relaxed_in": "r²SCAN", "starting_structure": "a calculated one from the Alexandria database"}, "ground_state": {"method": "r²SCAN", "program": "dft", "energy_above_hull_meV_per_atom": 55, "magnetic_order": "none"}, "notes_on_the_results": {"notes": ["By Löwdin's projections in the DFT code, Pt's d orbitals hold 9.08 electrons, and dxy + dx²−y² − (dxz + dyz)/2 − dz² is +0.10, with z along the axis of Vzz. These counts move charge from anions to cations, so they compare only between sites with like neighbours, and to about 0.03 electron. A positive imbalance makes Vzz more positive, but uneven p orbitals, which aren't counted, often outweigh it.", "The gradient at Pt is what is left of large parts that cancel.", "At Sr and Sn, a coarser mesh of k-points may change the gradient by up to a quarter, or by 0.04 × 10²¹ V/m² where it is small."]}, "run_times": {"this_property": ["r²SCAN single point with electric field gradients (6 atoms, 15×15×15 k-mesh): 90 s on 4 vCPUs (Intel Xeon).", "r²SCAN single point with electric field gradients on a coarser k-mesh as a check (6 atoms, 12×12×12 k-mesh): 25 s on 4 vCPUs (Intel Xeon).", "r²SCAN single point (6 atoms, 9×9×9 k-mesh): 18 s on 4 vCPUs (AMD EPYC).", "Together these used 8.9 vCPU-minutes."]}}